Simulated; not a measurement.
{"material": "amorphous Sm₁O₁.₀₉N₀.₂₇ on monolayer MoSe₂", "family": "amorphous insulators on monolayer channels", "design": {"channel": "MoSe2", "host": "Sm", "guest": null, "share": 0.2, "nitrogen": 0.2}, "what": "one periodic stack of amorphous Sm₁O₁.₀₉N₀.₂₇ and monolayer MoSe₂, with two interfaces", "formula": "Mo12Sm48H8N14O55Se24", "method": "A stack is periodic, with one perfect trigonal prismatic sheet of 12 formula units between the two faces of a film of the insulator. The film was melted and quenched alone by the learned potential PET-MAD, with every mass set to 25 u, and four hydrogens on each face, which extra anions balance (two H₂O in an oxide). Restraints kept it within 21 Å, the anions apart, and each hydrogen on an anion near its face. That potential, with D3's dispersion, laid the sheet on the film and set the stack's height. Then r²SCAN+rVV10 relaxed its atoms for up to about eight steps at Γ, and r²SCAN at one other k-point lined up the sheet and the film's middle by the potentials at their atoms. The insulator's edges are medians over 6 cells of the glass alone, which PET-MAD quenched and r²SCAN relaxed. They are from PBE0 with 1/ε∞ of exact exchange, in one snapshot of PET-MAD's zero-point and 300 K vibrations. The sheet is cut from the 2H crystal, as r²SCAN+rVV10 relaxes that. Its edges are the free sheet's in HSE06, each moved as spin–orbit coupling moves r²SCAN's. The code is our DFT code, but for the crystal, the spin–orbit shifts and the glass's ε∞, which are VASP's.", "check_against_measurements": {"summary": "This method failed its check, against 20 barriers for holes by photoemission on MoS₂ and WS₂ of one or more layers. A change of insulator was 1.31 eV off (root mean square), where 0.5 was allowed and predicting no change gives 1.28. The values were 1.0 eV off, and the worst, one each of TiO₂ and ZnO, 2.5 eV. Three changes of channel on silica were 0.95 eV off, against 0.57. Six conduction edges by internal photoemission were from 0.4 eV too low to 1.4 eV too high. These figures are from before hydrogen was tethered to the anions in the melt. The channel's gap, which the barrier for electrons subtracts, is unchecked, as are the density, the permittivity and the bonds.", "properties": {}}, "known_limit": "Where our DFT code holds a lanthanide's 4f shell in the core, it uses pslibrary's PAW files with an added f projector. That projector was set by agreement with VASP, so a repeat in VASP isn't wholly independent.", "caveats": ["The barriers rest on the dipoles of the film's faces, which the potential and the assumed amount of hydrogen set, and the standard errors leave that out. The potential feels no long-range field, and nothing keeps a film unpolarised. So a stack's barriers are for the film's middle, between faces whose own can differ by 2 eV. An insulator that is grown on a sheet may meet it quite differently, and its screening of the sheet's gap isn't included.", "A stack has a gap if r²SCAN gives it over 0.3 eV at its one k-point. The others are averaged in, and the mean is unsound if they are the majority.", "The learned potential treated Sm as Y. DFT has Sm with its 4f shell in the core, so the edges leave out any 4f levels.", "By our own rule, a cell is partly crystallised if its cations' strongest Bragg peak is over half a perfect crystal's. Glassy ones have 0.15 to 0.4 of it, and some lie between.", "The hybrid's gaps of these glasses can miss those of real films by about 2 eV either way. Silica's is 9.9 eV against a measured 8.9 (Afanas'ev and Stesmans, 2000).", "The quick quench leaves defects in some films, such as molecules of water, or silicon with under four anions."], "this_stack": {"electron_barrier_ev": null, "hole_barrier_ev": null, "r2scan_gap_at_one_k_point_ev": 0.221}, "mean_of_all_stacks": {"electron_barrier_ev": null, "hole_barrier_ev": null, "percent_with_a_gap": 31.25}, "partly_crystallised": false, "strongest_bragg_peak_of_the_cations": 0.344, "closest_pair_across_without_hydrogen": {"atoms": "Se–O", "angstrom": 2.7}, "hydrogens_on_no_anion": 0, "quench_ps": 14.1, "structure_from_learned_potential": {"lattice_angstrom": [[11.46, 0.0, 0.0], [-5.73, 9.924, 0.0], [0.0, 0.0, 24.699]], "sites_fractional": [["Mo", 0.1457, 0.6496, 0.0616], ["Se", 0.817, 0.3198, 0.992], ["Se", 0.814, 0.3198, 0.1262], ["Mo", 0.3145, 0.9875, 0.0593], ["Se", 0.9846, 0.6552, 0.9927], ["Se", 0.9793, 0.6524, 0.1276], ["Mo", 0.1481, 0.1521, 0.0596], ["Se", 0.8167, 0.8207, 0.992], ["Se", 0.8136, 0.8187, 0.1263], ["Mo", 0.3144, 0.487, 0.0599], ["Se", 0.9837, 0.154, 0.9921], ["Se", 0.9819, 0.1527, 0.1268], ["Mo", 0.4829, 0.819, 0.0589], ["Se", 0.1481, 0.487, 0.9934], ["Se", 0.1482, 0.485, 0.1284], ["Mo", 0.4826, 0.3201, 0.0579], ["Se", 0.1477, 0.9859, 0.9923], ["Se", 0.1492, 0.9865, 0.1273], ["Mo", 0.6483, 0.6542, 0.058], ["Se", 0.3139, 0.3198, 0.9921], ["Se", 0.317, 0.3203, 0.1255], ["Mo", 0.8178, 0.9873, 0.059], ["Se", 0.4784, 0.6514, 0.9918], ["Se", 0.4833, 0.6538, 0.1263], ["Mo", 0.6491, 0.1542, 0.0585], ["Se", 0.3094, 0.8146, 0.9954], ["Se", 0.3182, 0.8217, 0.1253], ["Mo", 0.8167, 0.4869, 0.0586], ["Se", 0.4807, 0.1519, 0.9913], ["Se", 0.4831, 0.1548, 0.126], ["Mo", 0.9824, 0.8205, 0.0599], ["Se", 0.6503, 0.4875, 0.991], ["Se", 0.6496, 0.4882, 0.1235], ["Mo", 0.9827, 0.3197, 0.06], ["Se", 0.6504, 0.9868, 0.9925], ["Se", 0.6511, 0.9877, 0.124], ["O", 0.8842, 0.1161, 0.8002], ["O", 0.9765, 0.2546, 0.4007], ["Sm", 0.715, 0.6952, 0.8535], ["O", 0.8906, 0.0196, 0.3375], ["O", 0.1585, 0.4825, 0.324], ["Sm", 0.8111, 0.9421, 0.6117], ["O", 0.9239, 0.4111, 0.2691], ["Sm", 0.2827, 0.8606, 0.4013], ["O", 0.7878, 0.7757, 0.5641], ["O", 0.6199, 0.9466, 0.5759], ["N", 0.5865, 0.9882, 0.2483], ["Sm", 0.3873, 0.7168, 0.868], ["N", 0.9124, 0.7095, 0.3139], ["O", 0.4015, 0.9157, 0.4763], ["O", 0.4486, 0.6514, 0.5185], ["Sm", 0.0093, 0.697, 0.828], ["O", 0.1317, 0.4602, 0.5047], ["O", 0.2873, 0.2269, 0.6602], ["Sm", 0.2374, 0.6775, 0.7452], ["Sm", 0.337, 0.4371, 0.4974], ["Sm", 0.643, 0.4236, 0.7608], ["Sm", 0.3529, 0.9956, 0.5457], ["O", 0.3612, 0.6376, 0.6667], ["Sm", 0.699, 0.1694, 0.5916], ["O", 0.7181, 0.3793, 0.5845], ["O", 0.561, 0.4526, 0.8484], ["N", 0.425, 0.187, 0.7655], ["N", 0.9854, 0.0721, 0.5295], ["O", 0.0244, 0.5714, 0.7617], ["O", 0.8966, 0.4419, 0.4362], ["O", 0.9124, 0.6541, 0.667], ["O", 0.3191, 0.5224, 0.4199], ["Sm", 0.5747, 0.1251, 0.7294], ["Sm", 0.9657, 0.1535, 0.7137], ["Sm", 0.9324, 0.4395, 0.6756], ["O", 0.2587, 0.8424, 0.6941], ["O", 0.6256, 0.4542, 0.2386], ["Sm", 0.1606, 0.1207, 0.5881], ["Sm", 0.6896, 0.6105, 0.2982], ["Sm", 0.4589, 0.8781, 0.646], ["Sm", 0.0267, 0.9249, 0.3329], ["O", 0.2404, 0.1186, 0.863], ["Sm", 0.9997, 0.2666, 0.5528], ["N", 0.8368, 0.6193, 0.4943], ["O", 0.0718, 0.8981, 0.7769], ["O", 0.6045, 0.8007, 0.873], ["N", 0.473, 0.2027, 0.2917], ["O", 0.2362, 0.7816, 0.8269], ["Sm", 0.8935, 0.6177, 0.4031], ["O", 0.1511, 0.1819, 0.7652], ["O", 0.6003, 0.7347, 0.3216], ["O", 0.6058, 0.4667, 0.6805], ["O", 0.2869, 0.4792, 0.8627], ["O", 0.4328, 0.7315, 0.7838], ["O", 0.9457, 0.4891, 0.8674], ["O", 0.4336, 0.9246, 0.9008], ["Sm", 0.1051, 0.4779, 0.4162], ["O", 0.6109, 0.9415, 0.7118], ["Sm", 0.3346, 0.3166, 0.8145], ["Sm", 0.9056, 0.4803, 0.5258], ["N", 0.1057, 0.6661, 0.3867], ["O", 0.4419, 0.4446, 0.3193], ["O", 0.6892, 0.0149, 0.4223], ["O", 0.809, 0.2475, 0.5143], ["Sm", 0.9571, 0.8534, 0.5073], ["Sm", 0.7069, 0.3283, 0.2793], ["N", 0.3714, 0.2006, 0.5449], ["N", 0.0051, 0.9938, 0.6674], ["Sm", 0.0363, 0.0229, 0.8354], ["N", 0.8782, 0.19, 0.6322], ["Sm", 0.7317, 0.5957, 0.615], ["Sm", 0.3599, 0.0138, 0.8377], ["Sm", 0.4849, 0.2907, 0.6273], ["O", 0.7137, 0.7549, 0.6653], ["Sm", 0.4069, 0.3217, 0.2491], ["Sm", 0.7545, 0.2306, 0.4179], ["N", 0.0778, 0.3832, 0.7203], ["N", 0.4934, 0.0924, 0.6337], ["O", 0.2166, 0.3695, 0.5879], ["O", 0.5552, 0.0492, 0.8102], ["Sm", 0.2218, 0.0613, 0.7198], ["Sm", 0.387, 0.9806, 0.2818], ["O", 0.9257, 0.8193, 0.8717], ["O", 0.8056, 0.6191, 0.7895], ["Sm", 0.8844, 0.7925, 0.7215], ["Sm", 0.6591, 0.9483, 0.333], ["Sm", 0.8956, 0.0356, 0.4302], ["Sm", 0.544, 0.6816, 0.7222], ["Sm", 0.1088, 0.7634, 0.6258], ["O", 0.2381, 0.9706, 0.342], ["Sm", 0.9347, 0.359, 0.7963], ["Sm", 0.647, 0.6399, 0.4966], ["O", 0.9964, 0.9004, 0.42], ["Sm", 0.2652, 0.4047, 0.6834], ["Sm", 0.5652, 0.8727, 0.4912], ["Sm", 0.0612, 0.6171, 0.296], ["O", 0.7273, 0.7981, 0.7764], ["O", 0.1357, 0.9149, 0.5619], ["N", 0.7641, 0.3199, 0.7411], ["O", 0.3037, 0.8005, 0.584], ["O", 0.5626, 0.2227, 0.4343], ["N", 0.0474, 0.5526, 0.5998], ["O", 0.4179, 0.4712, 0.7495], ["Sm", 0.3821, 0.5943, 0.3412], ["Sm", 0.6661, 0.9459, 0.803], ["Sm", 0.9832, 0.2656, 0.3105], ["O", 0.5492, 0.4831, 0.5628], ["O", 0.7376, 0.8381, 0.4652], ["O", 0.1513, 0.2178, 0.2654], ["Sm", 0.5698, 0.3337, 0.5066], ["O", 0.7004, 0.4492, 0.3521], ["Sm", 0.492, 0.313, 0.3748], ["O", 0.5063, 0.4405, 0.451], ["O", 0.4242, 0.8553, 0.344], ["O", 0.212, 0.7889, 0.2453], ["Sm", 0.2505, 0.5906, 0.5759], ["O", 0.7518, 0.1871, 0.3286], ["H", 0.6624, 0.0666, 0.2279], ["H", 0.5588, 0.9089, 0.2225], ["H", 0.1092, 0.1733, 0.2319], ["H", 0.2115, 0.7732, 0.2069], ["H", 0.5751, 0.4091, 0.8792], ["H", 0.9211, 0.4616, 0.9044], ["H", 0.5275, 0.9793, 0.9096], ["H", 0.2426, 0.4395, 0.8965]]}, "structure_after_r2scan": {"lattice_angstrom": [[11.46, 0.0, 0.0], [-5.73, 9.924, 0.0], [0.0, 0.0, 24.699]], "sites_fractional": [["Mo", 0.0882, 0.6101, 0.0588], ["Se", 0.7596, 0.2814, 0.991], ["Se", 0.7578, 0.2796, 0.1258], ["Mo", 0.258, 0.9481, 0.0569], ["Se", 0.9248, 0.6158, 0.9916], ["Se", 0.9243, 0.6132, 0.1273], ["Mo", 0.092, 0.1131, 0.0574], ["Se", 0.7605, 0.7808, 0.9911], ["Se", 0.7572, 0.7802, 0.1258], ["Mo", 0.2584, 0.4483, 0.0577], ["Se", 0.9262, 0.1143, 0.9897], ["Se", 0.9259, 0.113, 0.1256], ["Mo", 0.4266, 0.7805, 0.0559], ["Se", 0.0909, 0.4462, 0.991], ["Se", 0.0919, 0.4459, 0.1262], ["Mo", 0.4238, 0.2802, 0.0565], ["Se", 0.0903, 0.9459, 0.9903], ["Se", 0.0932, 0.9481, 0.1255], ["Mo", 0.5913, 0.6152, 0.057], ["Se", 0.2573, 0.2813, 0.9895], ["Se", 0.2581, 0.2811, 0.124], ["Mo", 0.7603, 0.9476, 0.0575], ["Se", 0.4248, 0.6126, 0.9893], ["Se", 0.4258, 0.6153, 0.1248], ["Mo", 0.5909, 0.1145, 0.0573], ["Se", 0.2529, 0.7759, 0.9911], ["Se", 0.2602, 0.7798, 0.1226], ["Mo", 0.7596, 0.4479, 0.0587], ["Se", 0.4245, 0.1149, 0.9898], ["Se", 0.4237, 0.1132, 0.125], ["Mo", 0.9256, 0.7805, 0.0591], ["Se", 0.594, 0.4476, 0.9905], ["Se", 0.5904, 0.4486, 0.1226], ["Mo", 0.926, 0.28, 0.0585], ["Se", 0.5956, 0.9496, 0.9903], ["Se", 0.5913, 0.9467, 0.1222], ["O", 0.895, 0.1422, 0.8125], ["O", 0.9955, 0.2741, 0.3935], ["Sm", 0.7135, 0.7033, 0.8621], ["O", 0.9386, 0.0347, 0.3324], ["O", 0.1899, 0.4941, 0.3197], ["Sm", 0.8278, 0.9645, 0.6138], ["O", 0.9646, 0.4215, 0.2569], ["Sm", 0.332, 0.8979, 0.405], ["O", 0.7746, 0.8043, 0.5529], ["O", 0.6313, 0.9665, 0.5824], ["N", 0.6176, 0.9661, 0.2446], ["Sm", 0.3893, 0.7341, 0.871], ["N", 0.9452, 0.7149, 0.3134], ["O", 0.433, 0.9062, 0.4827], ["O", 0.479, 0.662, 0.5092], ["Sm", 0.0098, 0.7018, 0.838], ["O", 0.1398, 0.4937, 0.5064], ["O", 0.3056, 0.2461, 0.6625], ["Sm", 0.2374, 0.6734, 0.7483], ["Sm", 0.369, 0.4191, 0.5029], ["Sm", 0.6275, 0.4352, 0.7647], ["Sm", 0.3863, 0.0128, 0.5465], ["O", 0.3786, 0.6482, 0.6699], ["Sm", 0.7157, 0.1922, 0.6006], ["O", 0.7538, 0.4123, 0.5995], ["O", 0.5539, 0.4639, 0.8579], ["N", 0.4227, 0.2017, 0.7787], ["N", 0.0028, 0.0926, 0.5263], ["O", 0.0191, 0.5887, 0.7646], ["O", 0.9195, 0.4632, 0.4353], ["O", 0.9215, 0.667, 0.6662], ["O", 0.3192, 0.4678, 0.4205], ["Sm", 0.5697, 0.1366, 0.7385], ["Sm", 0.9567, 0.1604, 0.7184], ["Sm", 0.9297, 0.4649, 0.6775], ["O", 0.2756, 0.8605, 0.7034], ["O", 0.6667, 0.4737, 0.2294], ["Sm", 0.1785, 0.1335, 0.5886], ["Sm", 0.716, 0.5988, 0.3015], ["Sm", 0.4792, 0.8964, 0.6573], ["Sm", 0.0774, 0.9448, 0.3245], ["O", 0.2269, 0.1311, 0.8763], ["Sm", 0.0169, 0.2885, 0.5512], ["N", 0.8609, 0.6392, 0.5021], ["O", 0.0899, 0.9135, 0.7886], ["O", 0.6119, 0.8223, 0.8822], ["N", 0.5022, 0.2026, 0.2691], ["O", 0.2358, 0.7782, 0.8313], ["Sm", 0.9471, 0.6603, 0.404], ["O", 0.1482, 0.1887, 0.7684], ["O", 0.6225, 0.7227, 0.3258], ["O", 0.6074, 0.5083, 0.6817], ["O", 0.2645, 0.4937, 0.8645], ["O", 0.4522, 0.7518, 0.7843], ["O", 0.9539, 0.4953, 0.879], ["O", 0.4187, 0.937, 0.9125], ["Sm", 0.1316, 0.4932, 0.4161], ["O", 0.6711, 0.9986, 0.7144], ["Sm", 0.3226, 0.3274, 0.8246], ["Sm", 0.937, 0.5038, 0.5302], ["N", 0.1516, 0.694, 0.3831], ["O", 0.46, 0.4282, 0.3104], ["O", 0.7342, 0.0414, 0.4225], ["O", 0.7952, 0.2671, 0.5157], ["Sm", 0.977, 0.872, 0.5049], ["Sm", 0.7393, 0.3283, 0.2647], ["N", 0.3948, 0.2221, 0.5407], ["N", 0.026, 0.0034, 0.6685], ["Sm", 0.024, 0.0327, 0.8418], ["N", 0.9067, 0.2125, 0.6319], ["Sm", 0.7465, 0.6261, 0.6083], ["Sm", 0.332, 0.0149, 0.8426], ["Sm", 0.5058, 0.3188, 0.6252], ["O", 0.7369, 0.7818, 0.6663], ["Sm", 0.4365, 0.329, 0.2322], ["Sm", 0.775, 0.2533, 0.4047], ["N", 0.0776, 0.3974, 0.7283], ["N", 0.4988, 0.1103, 0.64], ["O", 0.2371, 0.3812, 0.5849], ["O", 0.5365, 0.04, 0.8209], ["Sm", 0.2323, 0.0742, 0.722], ["Sm", 0.4251, 0.9846, 0.2759], ["O", 0.9262, 0.8265, 0.8837], ["O", 0.8026, 0.6249, 0.7972], ["Sm", 0.9007, 0.8016, 0.7259], ["Sm", 0.6937, 0.9439, 0.3352], ["Sm", 0.9444, 0.066, 0.4254], ["Sm", 0.5598, 0.6818, 0.7234], ["Sm", 0.1322, 0.7884, 0.6297], ["O", 0.3071, 0.0356, 0.3459], ["Sm", 0.9314, 0.3681, 0.802], ["Sm", 0.6656, 0.6453, 0.4788], ["O", 0.05, 0.911, 0.4162], ["Sm", 0.2636, 0.4122, 0.6866], ["Sm", 0.6182, 0.8954, 0.4953], ["Sm", 0.0945, 0.6298, 0.2909], ["O", 0.749, 0.8206, 0.7832], ["O", 0.1612, 0.9318, 0.5595], ["N", 0.7561, 0.332, 0.7461], ["O", 0.3291, 0.823, 0.5916], ["O", 0.5537, 0.1859, 0.43], ["N", 0.081, 0.5757, 0.607], ["O", 0.4196, 0.4761, 0.7563], ["Sm", 0.4042, 0.5709, 0.3444], ["Sm", 0.6774, 0.9653, 0.8085], ["Sm", 0.017, 0.2729, 0.3019], ["O", 0.5707, 0.4913, 0.5529], ["O", 0.7821, 0.8474, 0.4443], ["O", 0.1813, 0.2095, 0.2585], ["Sm", 0.6102, 0.3353, 0.4984], ["O", 0.7125, 0.4082, 0.3449], ["Sm", 0.4802, 0.2689, 0.3641], ["O", 0.5425, 0.4337, 0.4394], ["O", 0.4651, 0.8791, 0.3458], ["O", 0.2145, 0.8341, 0.2443], ["Sm", 0.2875, 0.6172, 0.5722], ["O", 0.7814, 0.1847, 0.3168], ["H", 0.6955, 0.0384, 0.2228], ["H", 0.5872, 0.8793, 0.2234], ["H", 0.1328, 0.1585, 0.2269], ["H", 0.1967, 0.8216, 0.2059], ["H", 0.5722, 0.4117, 0.8836], ["H", 0.8965, 0.4503, 0.9095], ["H", 0.508, 0.9971, 0.8978], ["H", 0.1957, 0.4552, 0.8921]]}, "definitions": "The barrier for holes is the channel's valence edge less the insulator's, and that for electrons is the insulator's conduction edge less the channel's. By our own rule, the glass's valence edge passes over one filled level for every 20 anions, which in oxides usually puts it 0.2 to 0.7 eV under the highest, and with nitrogen can put it further. Its conduction edge passes over up to as many empty levels that are spread over fewer than ten atoms.", "notes_on_the_results": {"why_null": "Most of this design's stacks have no gap, so charge can cross their interfaces and pin the line-up. The mean barriers are left null, as are those of each stack with no gap."}, "run_times": ["r²SCAN and HSE06 on the channel in our DFT code, 2 runs (3 to 12 atoms): 10 to 58 s each on 16 vCPUs (AMD EPYC).", "melt, quench and vibrations of the glass with PET-MAD, 6 runs (97 atoms): 1,543 to 2,017 s each on 4 vCPUs (AMD EPYC).", "r²SCAN relaxation of the glass in our DFT code, 6 runs (97 atoms): 235 to 1,047 s each on 16 vCPUs (AMD EPYC, Intel Xeon).", "levels of the glass in our DFT code, once with HSE06 and twice with dielectric-dependent PBE0, 6 runs (97 atoms): 273 to 784 s each on 16 vCPUs (AMD EPYC, Intel Xeon).", "melt and quench of the film with PET-MAD, 16 runs (125 atoms): 688 to 2,457 s each on 4 vCPUs (AMD EPYC, Intel Xeon).", "relaxation of the sheet on the film with PET-MAD and D3, 16 runs (161 atoms): 268 to 718 s each on 4 vCPUs (AMD EPYC).", "r²SCAN+rVV10 relaxation of the stack in our DFT code, 16 runs (161 atoms): 120 to 409 s each on 16 vCPUs (AMD EPYC, Intel Xeon)."]}